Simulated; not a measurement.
{"formula": "Ta7Mo", "space_group": "C2/m", "property": "surface energy and work function", "of": {"face": "(1 1 2)", "termination": "Ta7Mo, with Ta7Mo at 2.32 Å beneath it as cut"}, "method": {"name": "r²SCAN on a slab", "program": "dft", "known_error": "In our r²SCAN tests, work functions were 0.2 eV too low on average and up to 0.7 (37 faces of 16 crystals), and five elements' mean surface energies within 21% of measurement; compounds' are untested."}, "notes": ["The surface stress is rough: in our test on one face of a metal, it went from 0.8 to 1.9 N/m with the mesh and the thickness.", "The cut breaks 39.4 Ta–Ta (2.79 to 3.38 Å) and 13.1 Ta–Mo (2.80 to 3.35 Å) bonds per nm², for the two new faces together.", "The slab is bare and stoichiometric. A learned potential (PET-OMat) chose its cut and starting positions, from which r²SCAN relaxed it. A reconstruction may have been missed, and no other thickness was tried.", "The values leave out spin–orbit coupling."], "structure": {"cell": {"a": 9.842, "b": 4.641, "c": 6.579, "beta": 109.48}, "sites": [["Ta", "2a", 0, 0, 0], ["Ta", "4i", 0.2402, 0, 0.3739], ["Ta", "4i", 0.2457, 0, 0.8694], ["Ta", "4i", 0.4983, 0, 0.256], ["Mo", "2c", 0, 0, 0.5]], "relaxed_in": "r²SCAN", "starting_structure": "a calculated one from the Alexandria database", "slab": {"atoms": 40, "thickness_A": 11.6, "surface_cell": {"a": 5.44, "b": 11.38, "gamma": 80.0}}}, "values": {"surface_energy_J_per_m2": 2.63, "work_function_eV": 4.8, "tensile_surface_stress_averaged_over_directions_N_per_m": 2.8, "outer_atoms_move_out_from_slab_middle_A": {"Ta": {"least": -0.14, "greatest": -0.04}, "Mo": -0.16}}, "ground_state": {"method": "r²SCAN", "program": "dft", "energy_above_hull_meV_per_atom": 16, "magnetic_order": "none"}, "run_times": {"this_property": ["The learned potential PET-OMat, first guess at the structure, which DFT may not use (8 atoms): 10 s on 4 vCPUs (AMD EPYC).", "The learned potential PET-OMat, screening and relaxations of candidate slabs, 3 runs (at most 112 atoms): from 20 s (1 face) to 1.9 min (17 faces) on 16 vCPUs, summing to 2.6 min.", "r²SCAN relaxation in a fixed cell, 4 runs (cell with vacuum): from 30 s (24 atoms, 64 k-points, 5 steps) to 2.7 min (48 atoms, 35 k-points, 6 steps) on 16 vCPUs, summing to 6.0 min.", "r²SCAN single point, 8 runs: from 32 s (8 atoms, 1,584 k-points) to 82 s (24 atoms, 144 k-points, cell with vacuum) on 16 vCPUs, summing to 8.3 min.", "Together these used 4.5 vCPU-hours.", "These runs were for 4 cuts of its faces together."]}}